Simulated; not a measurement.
{"formula": "Na2CdSnSe4", "space_group": "I-4", "property": "relaxed structure and formation energy", "method": {"name": "r²SCAN+rVV10", "program": "dft"}, "notes": ["A learned potential took the relaxation's first steps, and DFT finished it. No distortion of lower symmetry was looked for, except any that an order of spins or orbitals brings, so the crystal may be unstable against one.", "The values with spin–orbit coupling rest on a further run, with no atom moved. All the others leave it out.", "The hull is built from a list of measured and predicted phases of these elements, in the same method. Most of those were relaxed by a learned potential and then loosely by DFT, which in a few left the potential's cell as it was.", "A label such as Na1 counts that element's sites, in the structure's order.", "The formation energy is relative to bcc Na, hcp Cd, grey Sn and trigonal Se.", "Our list of phases has no other structure of this formula, so none was compared.", "The gap in r²SCAN+rVV10 is typically 20 to 30% too narrow, by our tests."], "structure": {"cell": {"a": 6.851, "c": 10.051}, "sites": [["Na", "2a", 0, 0, 0], ["Na", "2c", 0, 0.5, 0.25], ["Cd", "2b", 0, 0, 0.5], ["Sn", "2d", 0, 0.5, 0.75], ["Se", "8g", 0.2142, 0.2644, 0.6223]], "relaxed_in": "r²SCAN+rVV10", "before_relaxation": {"source": "a calculated one, made by putting other elements into a structure from the Materials Project or the Crystallography Open Database and relaxing it with the learned potential PET-OMat", "space_group": "I-4", "cell": {"a": 6.724, "c": 11.296}, "sites": [["Na", "2a", 0, 0, 0], ["Na", "2c", 0, 0.5, 0.25], ["Cd", "2b", 0, 0, 0.5], ["Sn", "2d", 0, 0.5, 0.75], ["Se", "8g", 0.2139, 0.263, 0.6251]]}}, "values": {"formation_energy_eV_per_atom": -0.86, "energy_above_hull_meV_per_atom": 34, "cohesive_energy_eV_per_atom": 3.09, "band_gap_eV": 1.78, "gap_is_direct": true, "least_direct_gap_eV": 1.78, "density_g_per_cm3": 4.17, "volume_Å3_per_atom": 29.49, "magnetic_order": "none", "formation_energy_with_spin_orbit_eV_per_atom": -0.858, "band_gap_with_spin_orbit_eV": 1.73, "least_direct_gap_with_spin_orbit_eV": 1.73, "dimensions_of_bonding": 3, "is_polar": false, "nearest_neighbours_Å": {"Sn–Se": 2.53, "Cd–Se": 2.64, "Na–Se": 2.82}, "neighbours": {"Na1": "4 Se at 2.82 Å [NaSe₄, with angles of 101 and 128°]", "Na2": "4 Se at 2.96 Å [NaSe₄, with angles of 101 and 129°]", "Cd": "4 Se at 2.64 Å [CdSe₄ tetrahedron, angles 103 to 124°]", "Sn": "4 Se at 2.53 Å [SnSe₄ tetrahedron, angles 105 to 119°]", "Se": "1 Sn at 2.53 Å, 1 Cd at 2.64 Å and 2 Na at 2.82 and 2.96 Å"}, "lowest_mixture_of_other_formulas": [{"formula": "Na2SnSe3", "space_group": "C2/c", "share_of_atoms": 0.75, "formation_energy_eV_per_atom": -0.949, "structure_is_by_analogy": true}, {"formula": "CdSe", "space_group": "P6_3mc", "share_of_atoms": 0.25, "formation_energy_eV_per_atom": -0.726, "structure_is_from": "the Materials Project"}], "energy_above_that_mixture_meV_per_atom": 34}, "notes_on_the_results": {"notes": ["Through its 4 Se, each Na shares corners with 4 Na (Na–Se–Na 95°), 4 Cd and 4 Sn. Through its 4 Se, Cd shares corners with 8 Na and 4 Sn. Through its 4 Se, Sn shares corners with 8 Na and 4 Cd.", "No moments survive from a start with parallel spins.", "The band gap is direct, at Γ."], "on_the_method": {"known_error": "On compounds with a large volume per atom in our tests, it missed measured formation enthalpies by 0.06 eV per atom and volumes by 1.7% on average. Its competing phases and elements may have used any of our builds. Put on one zero, their energies agreed within 0.13 meV per atom in nine of ten, but about one magnetic run in fifty ended in another state."}}, "run_times": {"relaxation_and_ground_state": ["The learned potential PET-MAD, first guess at the structure, which DFT may not use (8 atoms): 9 s on 4 vCPUs (AMD EPYC).", "r²SCAN+rVV10 single point, 3 runs (8 atoms): from 4 s (3×3×3 k-mesh) to 24 s (200 k-points) on 4 vCPUs, summing to 47 s.", "r²SCAN+rVV10 relaxation, 2 runs (8 atoms, 4×4×4 k-mesh): 26 s (7 steps) and 29 s (2 steps) on 4 vCPUs.", "r²SCAN+rVV10 single point with band energies, 2 runs (8 atoms, 4×4×4 k-mesh): 10 s (bands at 3 k-points) and 15 s (bands at 41 k-points) on 4 vCPUs (Intel Xeon).", "r²SCAN+rVV10+SOC single point with band energies (8 atoms, 3×3×3 k-mesh, bands at 7 k-points): 22 s on 4 vCPUs (Intel Xeon 6975P-C).", "Together these used 11 vCPU-minutes."]}}